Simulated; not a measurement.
{"formula": "TiFe4Sn", "space_group": "F-43m", "property": "magnetocrystalline anisotropy and orbital moments", "method": {"name": "r²SCAN with spin–orbit coupling, by second variation with a local stand-in for r²SCAN's exchange–correlation kernel in the spins' response", "program": "dft", "known_error": "We haven't tested its orbital moments against measurements."}, "notes": ["Orbital moments are means over a site's atoms, within atomic spheres, in second variation, and positive where parallel to the atom's spin.", "The finest k-mesh has 512 points, with 57 empty bands and a smearing of 0.1 eV.", "The remaining notes are on the crystal's structure and ground state.", "r²SCAN puts the magnetic metals Cr, Fe and Co too low in energy beside many of their compounds, so one that has been made can seem unstable, most of all where that element is among its competing phases.", "r²SCAN can give a metal moments that are too large, or that the real one lacks, and can choose the wrong order."], "values": {"anisotropy_constant_MJ_per_m3": null, "spin_magnetisation_T": 1.13, "orbital_moments_μB": {"spins along a": {"Ti": -0.022, "Fe": 0.044, "Sn": 0.004}}}, "structure": {"cell": {"a": 6.923}, "sites": [["Ti", "4a", 0, 0, 0], ["Fe", "16e", 0.6251, 0.6251, 0.6251], ["Sn", "4c", 0.25, 0.25, 0.25]], "relaxed_in": "r²SCAN", "starting_structure": "a calculated one from the Alexandria database"}, "ground_state": {"method": "r²SCAN", "program": "dft", "energy_above_hull_meV_per_atom": 6, "magnetic_order": "ferrimagnetic"}, "notes_on_the_results": {"notes": ["In the calculated order, spins are parallel out to 2.45 Å, and opposed in all of the Fe–Ti pairs at 2.87 Å. The real crystal's pattern can be another.", "Spin–orbit coupling is added to the collinear state by second variation. In r²SCAN the spin moments within atomic spheres are Ti −1.26, Fe 2.55, Sn −0.06 μB.", "The crystal and its order are cubic, so to second order in the coupling no direction is favoured. The fourth-order constant that is left isn't calculated. In a metal it is usually some hundredths of a MJ/m³, but can be much more where an atom has a large orbital moment."]}, "run_times": {"this_property": ["r²SCAN single point with force-theorem magnetic anisotropy (6 atoms, 8×8×8 k-mesh, spin-polarised): 51 s on 4 vCPUs (AMD EPYC)."]}}